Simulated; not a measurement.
{"formula": "SrNb(PO4)2", "space_group": "C2/m", "property": "relaxed structure and formation energy", "method": {"name": "r²SCAN", "program": "dft", "known_error": "On oxides and halides in our tests, it missed measured formation enthalpies by 0.07 eV per atom and volumes by 1% on average. Its competing phases and elements may have used any of our builds. Put on one zero, their energies agreed within 0.13 meV per atom in nine of ten, but about one magnetic run in fifty ended in another state."}, "notes": ["A learned potential took the relaxation's first steps, and DFT finished it. No distortion of lower symmetry was looked for, except any that an order of spins or orbitals brings, so the crystal may be unstable against one.", "The hull is built from a list of measured and predicted phases of these elements, in the same method. Most of those were relaxed by a learned potential and then loosely by DFT, which in a few left the potential's cell as it was.", "In our tests the cohesive energies of 22 transition metals missed by 0.4 eV per atom on average, and a compound carries its elements' errors in proportion.", "A label such as O1 counts that element's sites, in the structure's order.", "Our list of phases has no other structure of this formula, so none was compared.", "Its gap is called direct or indirect in the zone of the magnetic cell, which is twice as large as the crystal's primitive cell and folds its bands.", "r²SCAN can choose the wrong magnetic order, or give one to a crystal that really has none."], "caution": "Some of these results are doubtful; see the notes after them.", "values": {"formation_energy_eV_per_atom": -2.785, "energy_above_hull_meV_per_atom": 33, "cohesive_energy_eV_per_atom": 5.93, "band_gap_eV": 0.95, "gap_is_direct": false, "least_direct_gap_eV": 1.04, "density_g_per_cm3": 3.75, "volume_Å3_per_atom": 13.66, "magnetic_order": "antiferromagnetic", "kind_of_order_is_decided_in_this_method": false, "net_moment_μB_per_formula_unit": 0.0, "dimensions_of_bonding": 3, "is_polar": false, "nearest_neighbours_Å": {"P–O": 1.5, "Nb–O": 1.95, "Sr–O": 2.59}, "neighbours": {"Sr": "10 O (2 at 2.59, 4 at 2.62 and 4 at 3.18 Å)", "Nb": "6 O (2 at 1.95 and 4 at 2.10 Å) [NbO₆ octahedron, angles 82 to 98°]", "P": "4 O (1 at 1.50 and 3 at 1.55 Å)", "O1": "1 P at 1.55 Å and 1 Nb at 1.95 Å (P–O–Nb 146°)", "O2": "1 P at 1.50 Å and 3 Sr (1 at 2.59 and 2 at 3.18 Å)", "O3": "1 P at 1.55 Å, 1 Nb at 2.10 Å (P–O–Nb 136°) and 1 Sr at 2.62 Å"}, "shortest_distances_of_other_pairs_Å": {"Sr–P": 3.49, "Sr–Nb": 3.77}, "lowest_mixture_of_other_formulas": [{"formula": "NbO(PO4)", "space_group": "P2_1/c", "share_of_atoms": 0.525, "formation_energy_eV_per_atom": -2.694, "structure_is_from": "the Materials Project"}, {"formula": "Sr2P2O7", "space_group": "Pnma", "share_of_atoms": 0.458, "formation_energy_eV_per_atom": -3.023, "structure_is_from": "the Materials Project"}, {"formula": "NbP", "space_group": "I4_1md", "share_of_atoms": 0.017, "formation_energy_eV_per_atom": -1.107, "structure_is_from": "the Materials Project"}], "energy_above_that_mixture_meV_per_atom": 33}, "structure": {"cell": {"a": 8.215, "b": 5.306, "c": 7.538, "beta": 93.9}, "sites": [["Sr", "2a", 0, 0, 0], ["Nb", "2c", 0, 0, 0.5], ["P", "4i", 0.3657, 0, 0.7268], ["O", "4i", 0.2335, 0, 0.5691], ["O", "4i", 0.2978, 0, 0.9069], ["O", "8j", 0.0307, 0.2596, 0.2953]], "relaxed_in": "r²SCAN", "before_relaxation": {"source": "a calculated one from the Alexandria database", "space_group": "P-3m1", "cell": {"a": 5.269, "c": 7.138}, "sites": [["Sr", "1a", 0, 0, 0], ["Nb", "1b", 0, 0, 0.5], ["P", "2d", "1/3", "2/3", 0.2413], ["O", "2d", "1/3", "2/3", 0.0295], ["O", "6i", 0.1737, 0.8263, 0.3183]]}}, "notes_on_the_results": {"notes": ["The crystal's relaxation began in space group P-3m1 with 12 atoms in the primitive cell, and didn't keep that symmetry.", "Through its 10 O, Sr shares edges with 6 Sr, 2 Nb and 4 P, and corners with 2 P. Through its 6 O, Nb shares edges with 2 Sr, and corners with 6 P. Through its 4 O, P shares edges with 2 Sr, and corners with 1 Sr and 3 Nb.", "The formation energy is relative to fcc Sr (ferromagnetic in r²SCAN, unlike the real metal; the moments lower that metal by about 8 meV per Sr atom), bcc Nb, black P (measured enthalpies usually start from red P or else from white P, which lies higher) and O₂ molecules.", "The magnetic order is undecided, since the states that were compared may fill their orbitals differently.", "Against the structure on which the magnetic orders were first compared, the lowest one's relaxation strains the crystal by up to 10.0% and shifts atoms by up to 0.96 Å.", "The starting structure's symmetry leaves electrons in a partly filled degenerate level, so strains that split it were tried too, and led to this state.", "Without a U, the gap in r²SCAN of a compound with moments on an open d shell can be several times too narrow."]}, "run_times": {"relaxation_and_ground_state": ["The learned potential PET-MAD, first guess at the structure, which DFT may not use (12 atoms): 14 s on 4 vCPUs (AMD EPYC).", "r²SCAN single point, 7 runs (12 atoms): from 7 s (240 k-points, light settings) to 27 s (144 k-points, spin-polarised, light settings) on 4 vCPUs (AMD EPYC), summing to 1.8 min.", "r²SCAN single point, 13 runs (spin-polarised): from 8 s (12 atoms, 180 k-points, light settings) to 34 s (24 atoms, 120 k-points, light settings) on 16 vCPUs, summing to 3.1 min.", "r²SCAN relaxation, 6 runs (spin-polarised): from 15 s (12 atoms, 288 k-points, 7 steps) to 73 s (24 atoms, 72 k-points, 16 steps) on 16 vCPUs (AMD EPYC), summing to 3.3 min.", "r²SCAN single point with band energies, 3 runs (24 atoms, 128 k-points, spin-polarised): from 20 s (bands at 15 k-points) to 48 s (bands at 214 k-points) on 16 vCPUs (AMD EPYC), summing to 96 s.", "Together these used 2.3 vCPU-hours."]}}